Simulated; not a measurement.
{"formula": "C14H14CdN4S2", "space_group": "P2_1/c", "property": "phonon spectrum", "method": {"name": "harmonic phonons by finite displacements in r²SCAN+rVV10", "program": "The DFT code for the forces and phonopy 4.13 for the interpolation, with our own scripts for the force constants and sums", "known_error": "In our tests of r²SCAN on insulators without moments, the highest optical frequency at Γ, without any longitudinal shift, was typically 1.3% from the measured one (91 crystals) and the entropy at 298 K 1.2% (62), with nine in ten within about 6 and 4%, but one soft polar mode was 30% too low."}, "notes": ["The force constants are from frozen waves at 8 distinct wavevectors, on a superlattice that is at least 11 Å across.", "The LO–TO splitting is from Born charges and ε∞ found by perturbation theory with r²SCAN.", "The sums over the modes are given whether or not the crystal survives to each temperature, and leave out anharmonicity and thermal expansion.", "An instability between the calculated wavevectors could be missed, as could a weak one to a uniform strain.", "The Debye temperature is that of a Debye spectrum with the same mean frequency, and can lie far from the usual one, which rests on the sound waves.", "The dispersion's lines are in the reciprocal axes of the conventional cell, and run from Γ up to the wave that doubles the primitive cell. A point with * is interpolated, which is least sure for the lowest branches, and can make a real mode imaginary. At ζ = 0 the longitudinal modes have their shift for that direction. Only the lowest and the highest modes are listed, and … stands for the rest.", "Wavevectors q are in the reciprocal axes of the conventional cell.", "The remaining notes are on the crystal's structure and ground state.", "The gap in r²SCAN+rVV10 is typically 20 to 30% too narrow, by our tests."], "caution": "Some of these results are doubtful; see the notes after them.", "values": {"has_imaginary_modes": null, "highest_frequency_cm-1": 3186, "optical_frequencies_at_gamma_cm-1": [12, 27, 37, 41, 42, 45, 55, 60, 63, 68, 72, 76, 83, 86, 86, 90, 90, 94, 96, 99, 102, 104, 111, 111, 111, 112, 115, 117, 120, 130, 130, 132, 132, 135, 136, 137, 137, 143, 144, 145, 146, 160, 165, 172, 173, 184, 185, 204, 206, 218, 223, 251, 251, 254, 254, 355, 355, 358, 358, 400, 400, 400, 401, 476, 476, 476, 476, 479, 479, 482, 483, 493, 494, 495, 498, 544, 544, 546, 546, 681, 682, 682, 682, 743, 743, 745, 745, 816, 817, 818, 818, 819, 819, 820, 820, 828, 828, 829, 830, 896, 897, 898, 898, 987, 987, 988, 988, 1002, 1002, 1005, 1005, 1008, 1009, 1015, 1015, 1032, 1032, 1032, 1033, 1054, 1054, 1054, 1054, 1091, 1091, 1091, 1092, 1126, 1127, 1128, 1128, 1235, 1235, 1235, 1236, 1251, 1253, 1254, 1255, 1316, 1316, 1317, 1318, 1358, 1359, 1359, 1360, 1390, 1391, 1393, 1393, 1443, 1444, 1444, 1444, 1465, 1465, 1466, 1466, 1468, 1468, 1470, 1470, 1528, 1529, 1529, 1529, 1587, 1588, 1588, 1588, 1640, 1640, 1642, 1643, 2119, 2119, 2122, 2122, 3018, 3018, 3019, 3019, 3082, 3082, 3083, 3083, 3117, 3117, 3117, 3117, 3160, 3160, 3160, 3160, 3167, 3167, 3168, 3168, 3179, 3179, 3179, 3179, 3186, 3186, 3186, 3186], "frequencies_at_zone_boundary_cm-1": {"q = (0, 1/2, 0)": [8, 8, 17, 17, 26, 26, 42, 42, 48, 48, 61, 61, 71, 71, 83, 83, 84, 84, 90, 90, 96, 96, 100, 100, 106, 106, 111, 111, 115, 115, 118, 118, 130, 130, 133, 133, 134, 134, 139, 139, 144, 144, 146, 146, 162, 162, 173, 173, 186, 186, 205, 205, 223, 223, 251, 251, 254, 254, 355, 355, 358, 358, 400, 400, 401, 401, 476, 476, 476, 476, 480, 480, 483, 483, 494, 494, 497, 497, 544, 544, 546, 546, 681, 681, 682, 682, 743, 743, 745, 745, 817, 817, 818, 818, 819, 819, 820, 820, 828, 828, 829, 829, 896, 896, 898, 898, 987, 987, 988, 988, 1002, 1002, 1005, 1005, 1008, 1008, 1015, 1015, 1032, 1032, 1033, 1033, 1054, 1054, 1054, 1054, 1091, 1091, 1091, 1091, 1127, 1127, 1128, 1128, 1235, 1235, 1236, 1236, 1252, 1252, 1254, 1254, 1316, 1316, 1318, 1318, 1358, 1358, 1360, 1360, 1391, 1391, 1393, 1393, 1444, 1444, 1444, 1444, 1465, 1465, 1466, 1466, 1468, 1468, 1470, 1470, 1529, 1529, 1529, 1529, 1588, 1588, 1588, 1588, 1640, 1640, 1643, 1643, 2119, 2119, 2122, 2122, 3018, 3018, 3019, 3019, 3082, 3082, 3083, 3083, 3117, 3117, 3117, 3117, 3160, 3160, 3160, 3160, 3167, 3167, 3168, 3168, 3179, 3179, 3179, 3179, 3186, 3186, 3186, 3186], "q = (0, 1/2, 1/2)": [20, 20, 30, 30, 44, 44, 46, 46, 53, 53, 55, 55, 67, 67, 77, 77, 85, 85, 87, 87, 96, 96, 106, 106, 108, 108, 111, 111, 116, 116, 121, 121, 126, 126, 130, 130, 134, 134, 140, 140, 146, 146, 152, 152, 157, 157, 174, 174, 179, 179, 207, 207, 218, 218, 252, 252, 253, 253, 356, 356, 356, 356, 400, 400, 400, 400, 476, 476, 476, 476, 478, 478, 484, 484, 495, 495, 498, 498, 544, 544, 546, 546, 682, 682, 682, 682, 744, 744, 744, 744, 817, 817, 818, 818, 819, 819, 820, 820, 829, 829, 830, 830, 897, 897, 898, 898, 987, 987, 987, 987, 1003, 1003, 1003, 1003, 1012, 1012, 1013, 1013, 1032, 1032, 1033, 1033, 1054, 1054, 1054, 1054, 1092, 1092, 1092, 1092, 1127, 1127, 1128, 1128, 1235, 1235, 1236, 1236, 1253, 1253, 1254, 1254, 1316, 1316, 1318, 1318, 1359, 1359, 1359, 1359, 1392, 1392, 1393, 1393, 1444, 1444, 1444, 1444, 1466, 1466, 1466, 1466, 1469, 1469, 1469, 1469, 1529, 1529, 1529, 1529, 1587, 1587, 1588, 1588, 1642, 1642, 1642, 1642, 2120, 2120, 2124, 2124, 3018, 3018, 3019, 3019, 3082, 3082, 3082, 3082, 3117, 3117, 3117, 3117, 3160, 3160, 3160, 3160, 3167, 3167, 3167, 3167, 3179, 3179, 3179, 3179, 3186, 3186, 3186, 3186], "q = (0, 0, 1/2)": [23, 23, 29, 29, 42, 42, 46, 46, 53, 53, 56, 56, 66, 66, 78, 78, 84, 84, 88, 88, 97, 97, 102, 102, 111, 111, 113, 113, 116, 116, 121, 121, 125, 125, 130, 130, 134, 134, 141, 141, 145, 145, 152, 152, 157, 157, 174, 174, 179, 179, 207, 207, 217, 217, 252, 252, 253, 253, 356, 356, 356, 356, 400, 400, 400, 400, 476, 476, 476, 476, 478, 478, 484, 484, 495, 495, 498, 498, 544, 544, 546, 546, 681, 681, 682, 682, 743, 743, 744, 744, 817, 817, 818, 818, 819, 819, 820, 820, 829, 829, 830, 830, 897, 897, 898, 898, 987, 987, 987, 987, 1003, 1003, 1003, 1003, 1012, 1012, 1013, 1013, 1032, 1032, 1033, 1033, 1054, 1054, 1054, 1054, 1091, 1091, 1092, 1092, 1127, 1127, 1128, 1128, 1235, 1235, 1236, 1236, 1253, 1253, 1254, 1254, 1316, 1316, 1318, 1318, 1359, 1359, 1359, 1359, 1392, 1392, 1393, 1393, 1444, 1444, 1444, 1444, 1466, 1466, 1466, 1466, 1469, 1469, 1470, 1470, 1529, 1529, 1529, 1529, 1587, 1587, 1588, 1588, 1642, 1642, 1642, 1642, 2120, 2120, 2124, 2124, 3018, 3018, 3019, 3019, 3082, 3082, 3082, 3082, 3117, 3117, 3117, 3117, 3160, 3160, 3160, 3160, 3167, 3167, 3167, 3167, 3179, 3179, 3179, 3179, 3186, 3186, 3186, 3186], "q = (1/2, 1/2, 1/2)": [26, 26, 41, 41, 48, 48, 50, 50, 59, 59, 60, 60, 74, 74, 74, 74, 81, 81, 92, 92, 95, 95, 98, 98, 104, 104, 112, 112, 116, 116, 119, 119, 131, 131, 134, 134, 134, 134, 143, 143, 149, 149, 158, 158, 160, 160, 168, 168, 181, 181, 208, 208, 226, 226, 251, 251, 252, 252, 355, 355, 355, 355, 401, 401, 401, 401, 471, 471, 474, 474, 480, 480, 484, 484, 499, 499, 500, 500, 544, 544, 546, 546, 682, 682, 682, 682, 743, 743, 744, 744, 814, 814, 818, 818, 823, 823, 824, 824, 829, 829, 830, 830, 886, 886, 888, 888, 988, 988, 989, 989, 1002, 1002, 1003, 1003, 1011, 1011, 1012, 1012, 1032, 1032, 1032, 1032, 1054, 1054, 1054, 1054, 1092, 1092, 1093, 1093, 1127, 1127, 1129, 1129, 1235, 1235, 1235, 1235, 1251, 1251, 1252, 1252, 1316, 1316, 1318, 1318, 1358, 1358, 1358, 1358, 1391, 1391, 1392, 1392, 1444, 1444, 1444, 1444, 1464, 1464, 1464, 1464, 1469, 1469, 1470, 1470, 1530, 1530, 1530, 1530, 1588, 1588, 1588, 1588, 1642, 1642, 1642, 1642, 2129, 2129, 2140, 2140, 3019, 3019, 3019, 3019, 3082, 3082, 3083, 3083, 3117, 3117, 3117, 3117, 3160, 3160, 3160, 3160, 3167, 3167, 3167, 3167, 3179, 3179, 3179, 3179, 3186, 3186, 3186, 3186], "q = (1/2, 0, 0)": [29, 33, 34, 38, 42, 45, 50, 52, 53, 56, 59, 62, 63, 73, 74, 75, 84, 84, 85, 87, 92, 96, 97, 100, 102, 105, 108, 108, 112, 118, 121, 121, 129, 131, 133, 135, 136, 138, 144, 146, 148, 152, 162, 162, 162, 164, 167, 168, 178, 179, 208, 209, 226, 226, 248, 251, 253, 254, 354, 354, 356, 356, 400, 400, 401, 401, 471, 471, 473, 474, 480, 480, 484, 484, 498, 499, 500, 502, 543, 545, 545, 547, 682, 682, 683, 684, 743, 743, 745, 745, 814, 814, 818, 818, 823, 824, 825, 825, 828, 828, 832, 832, 886, 887, 888, 890, 988, 988, 988, 989, 1002, 1002, 1002, 1003, 1011, 1011, 1011, 1012, 1032, 1032, 1032, 1032, 1052, 1052, 1055, 1055, 1092, 1092, 1093, 1093, 1127, 1127, 1128, 1129, 1233, 1235, 1235, 1237, 1251, 1251, 1252, 1252, 1316, 1316, 1318, 1318, 1357, 1358, 1358, 1359, 1390, 1390, 1394, 1394, 1444, 1444, 1444, 1444, 1464, 1464, 1466, 1466, 1468, 1468, 1468, 1469, 1529, 1530, 1530, 1531, 1587, 1588, 1589, 1589, 1640, 1640, 1643, 1643, 2129, 2130, 2138, 2141, 3018, 3018, 3019, 3019, 3082, 3082, 3083, 3083, 3117, 3117, 3117, 3117, 3160, 3160, 3160, 3160, 3167, 3167, 3167, 3167, 3179, 3179, 3179, 3179, 3186, 3186, 3186, 3186], "q = (1/2, 0, 1/2)": [30, 30, 39, 39, 48, 48, 49, 49, 56, 56, 66, 66, 67, 67, 78, 78, 81, 81, 89, 89, 95, 95, 99, 99, 106, 106, 110, 110, 116, 116, 119, 119, 131, 131, 133, 133, 135, 135, 144, 144, 149, 149, 158, 158, 161, 161, 168, 168, 181, 181, 208, 208, 226, 226, 251, 251, 251, 251, 355, 355, 355, 355, 401, 401, 401, 401, 471, 471, 474, 474, 480, 480, 484, 484, 499, 499, 500, 500, 544, 544, 546, 546, 682, 682, 683, 683, 743, 743, 744, 744, 814, 814, 818, 818, 823, 823, 825, 825, 829, 829, 830, 830, 886, 886, 888, 888, 988, 988, 989, 989, 1002, 1002, 1003, 1003, 1011, 1011, 1012, 1012, 1032, 1032, 1032, 1032, 1054, 1054, 1054, 1054, 1092, 1092, 1093, 1093, 1128, 1128, 1129, 1129, 1235, 1235, 1235, 1235, 1251, 1251, 1252, 1252, 1316, 1316, 1318, 1318, 1358, 1358, 1358, 1358, 1391, 1391, 1392, 1392, 1444, 1444, 1444, 1444, 1464, 1464, 1464, 1464, 1469, 1469, 1470, 1470, 1530, 1530, 1530, 1530, 1588, 1588, 1588, 1588, 1642, 1642, 1642, 1642, 2129, 2129, 2140, 2140, 3019, 3019, 3019, 3019, 3082, 3082, 3082, 3082, 3117, 3117, 3117, 3117, 3160, 3160, 3160, 3160, 3167, 3167, 3167, 3167, 3179, 3179, 3179, 3179, 3186, 3186, 3186, 3186], "q = (1/2, 1/2, 0)": [31, 31, 35, 35, 45, 45, 48, 48, 58, 58, 59, 59, 69, 69, 76, 76, 81, 81, 88, 88, 93, 93, 98, 98, 105, 105, 108, 108, 116, 116, 121, 121, 131, 131, 133, 133, 137, 137, 145, 145, 150, 150, 162, 162, 163, 163, 168, 168, 179, 179, 209, 209, 226, 226, 250, 250, 254, 254, 354, 354, 356, 356, 400, 400, 401, 401, 471, 471, 474, 474, 480, 480, 484, 484, 498, 498, 501, 501, 544, 544, 546, 546, 682, 682, 683, 683, 743, 743, 745, 745, 814, 814, 818, 818, 824, 824, 825, 825, 828, 828, 832, 832, 886, 886, 889, 889, 988, 988, 989, 989, 1002, 1002, 1003, 1003, 1011, 1011, 1012, 1012, 1032, 1032, 1032, 1032, 1052, 1052, 1055, 1055, 1092, 1092, 1093, 1093, 1127, 1127, 1128, 1128, 1234, 1234, 1236, 1236, 1251, 1251, 1252, 1252, 1316, 1316, 1318, 1318, 1358, 1358, 1359, 1359, 1390, 1390, 1394, 1394, 1444, 1444, 1444, 1444, 1464, 1464, 1466, 1466, 1468, 1468, 1469, 1469, 1530, 1530, 1530, 1530, 1588, 1588, 1589, 1589, 1640, 1640, 1643, 1643, 2130, 2130, 2140, 2140, 3018, 3018, 3019, 3019, 3082, 3082, 3083, 3083, 3117, 3117, 3117, 3117, 3160, 3160, 3160, 3160, 3167, 3167, 3167, 3167, 3179, 3179, 3179, 3179, 3186, 3186, 3186, 3186]}, "dispersion_cm-1": {"(ζ, 0, 0)": {"ζ = 0": [0, 0, 0, 12, 27, 37, 41, 42, 45, 55, 61, 63, 68, 72, 76, 84, 86, "…", 3179, 3179, 3186, 3186, 3186, 3186], "ζ = 1/4*": [20, 21, 30, 37, 42, 47, 47, 48, 51, 58, 59, 66, 67, 72, 76, "…", 3179, 3186, 3186, 3186, 3186], "ζ = 1/2": [29, 33, 34, 38, 42, 45, 50, 52, 53, 56, 59, 62, 63, 73, 75, 75, "…", 3179, 3179, 3179, 3179, 3186, 3186, 3186, 3186]}, "(0, ζ, 0)": {"ζ = 0": [0, 0, 0, 12, 27, 37, 41, 42, 45, 55, 61, 63, 67, 72, 76, 83, 86, 86, "…", 3179, 3179, 3179, 3179, 3186, 3186, 3186, 3186], "ζ = 1/4*": [4, 9, 11, 13, 24, 36, 39, 43, 45, 53, 60, 62, 69, 72, 79, "…", 3179, 3179, 3186, 3186, 3186, 3186], "ζ = 1/2": [8, 8, 17, 17, 26, 26, 42, 42, 48, 48, 61, 61, 71, 71, 83, 83, 84, 84, 91, 91, 96, 96, 100, 100, 106, 106, 111, 111, 115, 115, "…", 3168, 3168, 3179, 3179, 3179, 3179, 3186, 3186, 3186, 3186]}, "(0, 0, ζ)": {"ζ = 0": [0, 0, 0, 12, 27, 37, 41, 42, 45, 55, 61, 63, 68, 72, 76, 83, 86, "…", 3179, 3179, 3186, 3186, 3186, 3186], "ζ = 1/4*": [15, 18, 19, 28, 33, 33, 43, 47, 48, 55, 60, 61, 64, 73, 74, "…", 3179, 3179, 3179, 3186, 3186, 3186, 3186], "ζ = 1/2": [23, 23, 29, 29, 42, 42, 46, 46, 53, 53, 56, 56, 66, 66, 78, 78, 84, 84, 88, 88, 97, 97, 102, 102, 111, 111, 113, 113, 116, 116, "…", 3167, 3167, 3179, 3179, 3179, 3179, 3186, 3186, 3186, 3186]}}, "density_of_states": {"bin_width_cm-1": 200, "percent_of_modes": [24, 6, 9, 4, 10, 11, 10, 10, 2, 0, 2, 0, 0, 0, 0, 13]}, "mean_frequency_cm-1": 1073, "mean_frequency_by_element_cm-1": {"Cd": 105, "C": 822, "N": 627, "H": 1642, "S": 228}, "debye_temperature_of_the_mean_frequency_K": 2059, "widest_gap_cm-1": 876, "branch_groups": [{"branches": 50, "range_cm-1": [0, 186], "kinetic_energy_percent": {"C": 40, "S": 18, "N": 17, "H": 14, "Cd": 11}}, {"branches": 2, "range_cm-1": [203, 209], "kinetic_energy_percent": {"N": 46, "C": 26, "S": 26}}, {"branches": 2, "range_cm-1": [217, 228], "kinetic_energy_percent": {"N": 42, "C": 21, "Cd": 20, "S": 16}}, {"branches": 4, "range_cm-1": [248, 255], "kinetic_energy_percent": {"C": 51, "N": 27, "H": 20}}, {"branches": 4, "range_cm-1": [354, 358], "kinetic_energy_percent": {"C": 63, "H": 33}}, {"branches": 4, "range_cm-1": [400, 401], "kinetic_energy_percent": {"C": 69, "H": 31}}, {"branches": 8, "range_cm-1": [471, 484], "kinetic_energy_percent": {"C": 74, "N": 21}}, {"branches": 4, "range_cm-1": [493, 502], "kinetic_energy_percent": {"C": 51, "H": 29, "N": 20}}, {"branches": 4, "range_cm-1": [543, 547], "kinetic_energy_percent": {"C": 66, "N": 23, "H": 11}}, {"branches": 4, "range_cm-1": [681, 684], "kinetic_energy_percent": {"C": 90}}, {"branches": 4, "range_cm-1": [743, 745], "kinetic_energy_percent": {"C": 59, "H": 22, "N": 18}}, {"branches": 12, "range_cm-1": [814, 832], "kinetic_energy_percent": {"C": 38, "H": 31, "N": 17, "S": 13}}, {"branches": 4, "range_cm-1": [886, 898], "kinetic_energy_percent": {"H": 79, "C": 21}}, {"branches": 4, "range_cm-1": [987, 989], "kinetic_energy_percent": {"H": 77, "C": 23}}, {"branches": 8, "range_cm-1": [1002, 1015], "kinetic_energy_percent": {"H": 67, "C": 32}}, {"branches": 4, "range_cm-1": [1032, 1034], "kinetic_energy_percent": {"C": 51, "N": 39}}, {"branches": 4, "range_cm-1": [1052, 1055], "kinetic_energy_percent": {"H": 58, "C": 40}}, {"branches": 4, "range_cm-1": [1091, 1093], "kinetic_energy_percent": {"C": 52, "H": 44}}, {"branches": 4, "range_cm-1": [1126, 1129], "kinetic_energy_percent": {"H": 69, "C": 25}}, {"branches": 4, "range_cm-1": [1233, 1237], "kinetic_energy_percent": {"H": 59, "C": 40}}, {"branches": 4, "range_cm-1": [1251, 1255], "kinetic_energy_percent": {"C": 53, "H": 47}}, {"branches": 4, "range_cm-1": [1315, 1318], "kinetic_energy_percent": {"C": 66, "N": 27}}, {"branches": 4, "range_cm-1": [1357, 1360], "kinetic_energy_percent": {"H": 73, "C": 21}}, {"branches": 4, "range_cm-1": [1390, 1394], "kinetic_energy_percent": {"H": 79, "C": 21}}, {"branches": 4, "range_cm-1": [1443, 1445], "kinetic_energy_percent": {"H": 60, "C": 37}}, {"branches": 8, "range_cm-1": [1464, 1472], "kinetic_energy_percent": {"H": 84, "C": 13}}, {"branches": 4, "range_cm-1": [1528, 1531], "kinetic_energy_percent": {"C": 52, "H": 42}}, {"branches": 4, "range_cm-1": [1587, 1589], "kinetic_energy_percent": {"C": 77, "N": 12, "H": 11}}, {"branches": 4, "range_cm-1": [1640, 1643], "kinetic_energy_percent": {"C": 85, "H": 12}}, {"branches": 4, "range_cm-1": [2119, 2142], "kinetic_energy_percent": {"C": 60, "N": 39}}, {"branches": 4, "range_cm-1": [3018, 3019], "kinetic_energy_percent": {"H": 97}}, {"branches": 4, "range_cm-1": [3082, 3083], "kinetic_energy_percent": {"H": 91}}, {"branches": 4, "range_cm-1": [3117, 3117], "kinetic_energy_percent": {"H": 91}}, {"branches": 4, "range_cm-1": [3160, 3160], "kinetic_energy_percent": {"H": 92}}, {"branches": 4, "range_cm-1": [3167, 3168], "kinetic_energy_percent": {"H": 92}}, {"branches": 4, "range_cm-1": [3179, 3179], "kinetic_energy_percent": {"H": 91}}, {"branches": 4, "range_cm-1": [3186, 3186], "kinetic_energy_percent": {"H": 91}}], "zero_point_energy_meV_per_atom": 199.6, "vibrational_free_energy_meV_per_atom": {"50 K": 199, "100 K": 197, "200 K": 189, "298 K": 178, "600 K": 121, "1000 K": 8}, "vibrational_entropy_J_per_K_mol_atoms": {"50 K": 2.1, "100 K": 5.1, "200 K": 9.7, "298 K": 13.4, "600 K": 22.5, "1000 K": 31.6}, "isochoric_heat_capacity_J_per_K_mol_atoms": {"50 K": 3.2, "100 K": 5.5, "200 K": 8.1, "298 K": 10.4, "600 K": 15.9, "1000 K": 19.6}, "isochoric_specific_heat_at_298_K_J_per_g_K": 0.874, "mean_on_site_force_constant_N_per_m": {"Cd": 105, "C": 799, "N": 612, "H": 227, "S": 224}, "rms_displacement_along_one_axis_at_298_K_Å": null, "rms_displacement_along_one_axis_at_0_K_Å": null, "rms_displacement_by_axis_at_298_K_Å": null}, "structure": {"cell": {"a": 5.779, "b": 17.145, "c": 8.402, "beta": 109.51}, "sites": [["Cd", "2a", 0, 0, 0], ["C", "4e", 0.0913, 0.1249, 0.2981], ["C", "4e", 0.2051, 0.1774, 0.425], ["C", "4e", 0.458, 0.1733, 0.5067], ["C", "4e", 0.4559, 0.0634, 0.328], ["C", "4e", 0.4524, 0.0915, 0.9075], ["C", "4e", 0.4171, 0.6137, 0.0436], ["C", "4e", 0.4105, 0.73, 0.8584], ["N", "4e", 0.2135, 0.0689, 0.2481], ["N", "4e", 0.3368, 0.5778, 0.5348], ["H", "4e", 0.0978, 0.2223, 0.4587], ["H", "4e", 0.1045, 0.6273, 0.2692], ["H", "4e", 0.2205, 0.6065, 0.9841], ["H", "4e", 0.3591, 0.7022, 0.7342], ["H", "4e", 0.2409, 0.7503, 0.376], ["H", "4e", 0.4752, 0.2195, 0.1417], ["H", "4e", 0.4492, 0.5174, 0.2137], ["S", "4e", 0.1617, 0.112, 0.8261]], "relaxed_in": "r²SCAN+rVV10", "starting_structure": "a measured one from the Crystallography Open Database"}, "ground_state": {"method": "r²SCAN+rVV10", "program": "dft", "energy_above_hull_meV_per_atom": 207, "magnetic_order": "none"}, "notes_on_the_results": {"notes": ["The mode of 8 cm⁻¹ at q = (0, 1/2, 0) is within the calculation's noise of zero, and so might be imaginary.", "The optical frequencies at Γ are without the shift of the longitudinal modes, which takes none above the highest.", "The zone's boundary is listed only where a wave doubles the cell. The softest mode there has 36% of its kinetic energy on C, 30% on Cd, 16% on S and 14% on N. H moves furthest.", "A mode at Γ or on the zone's boundary is too soft, beside the calculation's noise, to be sure of its frequency or that it's real, so the displacements are unsettled and may be far off, and the sums at 50 to 200 K are less sure than the rest.", "The remaining notes are on the crystal's structure and ground state.", "Its volume ends 8% smaller than in the measured structure from which it began. The calculation leaves out thermal and zero-point expansion."]}, "run_times": {"this_property": ["r²SCAN+rVV10 single point, 484 runs: from 12 s (70 atoms, 24 k-points) to 1.8 min (140 atoms, 12 k-points) on 16 vCPUs, summing to 5.0 h.", "r²SCAN DFPT permittivity and Born charges with their ground state (70 atoms, 12 k-points, further k-points of its own for the field's response): 35 s on 16 vCPUs (Intel Xeon).", "A run, 3 runs: 4 to 25 s each on 4 vCPUs (AMD EPYC), summing to 36 s.", "Together these used 80 vCPU-hours."]}}